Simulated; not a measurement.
{"formula": "CuGePSe", "space_group": "R3m", "property": "band gap", "method": {"name": "HSE06, without phonons or spin–orbit coupling", "program": "dft", "known_error": "In our tests HSE06 closed several narrow gaps, of up to 0.3 eV, and an optical one of 0.75 eV. A zero can also be false where the real crystal has a lower symmetry."}, "notes": ["The calculation keeps the crystal's symmetry, so it could miss a gap that needs orbitals or charges to order, or atoms to pair.", "The remaining notes are on the crystal's structure and ground state.", "r²SCAN puts Cu's and Ag's filled d levels too high, so such a compound's gap is typically 0.6 to 1.1 eV too narrow, and can close."], "values": {"band_gap_eV": 0.0}, "structure": {"cell": {"a": 3.845, "c": 19.057}, "sites": [["Cu", "3a", 0, 0, 0], ["Ge", "3a", 0, 0, 0.4991], ["P", "3a", 0, 0, 0.1153], ["Se", "3a", 0, 0, 0.6228]], "relaxed_in": "r²SCAN", "starting_structure": "a calculated one from the Materials Project"}, "ground_state": {"method": "r²SCAN", "program": "dft", "energy_above_hull_meV_per_atom": 24, "band_gap_eV": 0.0, "magnetic_order": "none"}, "notes_on_the_results": {"notes": ["The bands touch, cross or nearly do, so any gap is under 0.05 eV.", "The band edges aren't followed once the gap has closed, so how far the bands overlap or have crossed is unknown."]}, "run_times": {"this_property": ["HSE06 single point with band energies (4 atoms, 196 k-points, bands at 6 k-points): 51 s on 16 vCPUs (AMD EPYC).", "HSE06 single point (4 atoms, 196 k-points): 18 s on 16 vCPUs (AMD EPYC).", "Together these used 18 vCPU-minutes."]}}